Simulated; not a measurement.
{"formula": "Ru2TiGe", "space_group": "Fm-3m", "property": "relaxed structure and ground state", "method": {"name": "optB88-vdW", "program": "VASP 6.6.1", "in_general": "The crystal is relaxed with density functional theory in VASP, a plane-wave PAW code, using optB88-vdW, a nonlocal van der Waals functional, with spin. DFT starts from a learned potential's guess (PET-MAD or PET-OMat) where that lies near the starting structure, and from the starting structure too where the guess goes far. A few collinear magnetic orders are tried wherever a moment survives, and the relaxation keeps the starting symmetry unless such an order lowers it. All this is at 0 K, for perfectly ordered crystals, without zero-point energy, spin–orbit coupling or a Hubbard U. VASP gives the energies, forces and stresses, and our own optimiser moves the atoms and the cell, with the stress corrected for the finite cutoff."}, "values": {"volume_Å3_per_atom": 14.03, "density_g_per_cm3": 9.54, "formation_energy_eV_per_atom": -0.666, "band_gap_eV": 0.0, "magnetic_order": "none"}, "structure": {"cell": {"a": 6.078}, "sites": [["Ru", "8c", 0.25, 0.25, 0.25], ["Ti", "4a", 0, 0, 0], ["Ge", "4b", 0.5, 0.5, 0.5]], "relaxed_in": "optB88-vdW", "starting_structure": "a calculated one from the Materials Cloud three-dimensional crystals database, as copied in the data set Massive Atomic Diversity", "before_relaxation": {"space_group": "Fm-3m", "cell": {"a": 6.007}, "sites": [["Ru", "8c", 0.25, 0.25, 0.25], ["Ti", "4a", 0, 0, 0], ["Ge", "4b", 0.5, 0.5, 0.5]]}}, "notes_on_the_results": {"notes": ["Relaxed Ru₂TiGe: space group Fm-3m, 4 atoms in the primitive cell, 14.03 Å³ per atom, 9.54 g/cm³", "Neighbours: Ru has 4 Ti at 2.63 Å, 4 Ge at 2.63 Å and 6 Ru at 3.04 Å. Ti has 8 Ru at 2.63 Å and 6 Ge at 3.04 Å. Ge has 8 Ru at 2.63 Å and 6 Ti at 3.04 Å.", "Formation energy: −0.666 eV per atom, from hcp Ru (space group P6_3/mmc), hcp Ti (space group P6_3/mmc) and Ge (space group Fd-3m).", "Magnetism: no moments. No lower state came from starting with parallel spins.", "Band gap (optB88-vdW): none, as the valence and conduction bands overlap, by at least 0.09 eV. The density of states at the Fermi level, averaged over about 0.1 eV, is 0.02 per eV per atom."]}, "run_times": {"this_calculation": ["VASP, optB88-vdW single point, 3 runs (4 atoms, light settings): from 21 s (432 k-points) to 28 s (432 k-points, spin-polarised) on 16 vCPUs, summing to 77 s.", "The learned potential PET-OMat, finite-difference Hessian to precondition DFT's relaxation, 3 runs (4 atoms): 10 to 13 s each on 4 vCPUs (Intel Xeon), summing to 33 s.", "VASP, optB88-vdW relaxation, 3 runs (4 atoms, 3 steps): from 61 s (7×7×7 k-mesh) to 2.1 min (2,000 k-points) on 16 vCPUs, summing to 4.2 min.", "VASP, optB88-vdW single point with band energies (4 atoms, 9×9×9 k-mesh, bands at 317 k-points): 90 s on 16 vCPUs (AMD EPYC).", "Together these used 1.9 vCPU-hours."]}}